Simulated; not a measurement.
{"formula": "Hf4NbZn5", "space_group": "P4/mmm", "property": "Bader charges", "method": {"name": "r²SCAN, with Bader's analysis of the density", "program": "our DFT code", "known_error": "In our tests on over 100 crystals, our DFT code's and VASP's mean charges of an element differed by 0.01 e in the median, and by about 0.3 e at most, in perchlorates, where our DFT code's match a calculation with all the electrons."}, "notes": ["Sites are numbered by element in the order of the structure's list, and are given only where an element's atoms differ by 0.05 e or more.", "A Bader charge is not an oxidation state: in a salt it's usually smaller, and in an alloy it also counts how the atoms share the space.", "Our own script averages the atoms' charges, and gives any maximum of the density on a bond between two like atoms of a non-metal or metalloid to those atoms.", "Electrons between the atoms, as in an electride, count as an atom's unless the density has a maximum there.", "The values leave out spin–orbit coupling."], "caution": "The crystal's structure or ground state is in some doubt; see the notes after the results.", "values": {"mean_charges_e": {"Hf": 1.1, "Nb": 0.51, "Zn": -0.98}, "charges_of_unlike_sites_e": {"Hf1": 1.13, "Hf2": 1.07, "Zn1": -1.06, "Zn2": -0.84, "Zn3": -1.08}, "mean_basin_volumes_Å3": {"Hf": 16.5, "Nb": 17.2, "Zn": 18.0}}, "structure": {"cell": {"a": 3.326, "c": 15.661}, "sites": [["Hf", "2g", 0, 0, 0.1924], ["Hf", "2g", 0, 0, 0.3974], ["Nb", "1a", 0, 0, 0], ["Zn", "1d", 0.5, 0.5, 0.5], ["Zn", "2h", 0.5, 0.5, 0.0927], ["Zn", "2h", 0.5, 0.5, 0.2944]], "relaxed_in": "r²SCAN", "starting_structure": "a calculated one from the Alexandria database"}, "ground_state": {"method": "r²SCAN", "program": "our DFT code", "energy_above_hull_meV_per_atom": 60, "magnetic_order": "antiferromagnetic"}, "notes_on_the_results": {"notes": ["The remaining notes are on the crystal's structure and ground state.", "Only some starts reach its moments, and DFT often gives such a metal moments that the real one lacks, so this one's may not be real."]}, "run_times": {"this_property": ["Our DFT code, r²SCAN single point with Bader charges (20 atoms, 256 k-points, spin-polarised): 87 s on 16 vCPUs (Intel Xeon)."]}}